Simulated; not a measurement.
{"formula": "Eu2O2S", "space_group": "P-3m1", "property": "magnetic moments under pressure", "method": {"name": "r²SCAN, from cells of slightly less and more volume with the shape and atoms relaxed, at 0 K", "program": "dft", "known_error": "In our tests of r²SCAN on three strongly magnetic metals, the net moment's fall with pressure was within 12% of the measured one in two of them, but three times too small in YFe₂, and in 29 crystals whose d ln m/d ln V was 1 or more, another meta-GGA found no magnetic order in half, and typically differed by a factor of two in the rest."}, "notes": ["The remaining notes are on the crystal's structure and ground state.", "r²SCAN can make the volume of a compound of divalent Eu 5% too small. It also binds trivalent Eu too weakly, by about 0.6 eV for each Eu atom beyond its usual error, in our test against measurement.", "r²SCAN can choose the wrong magnetic order in a metal."], "caution": "The crystal's structure or ground state is in some doubt; see the notes after the results.", "structure": {"cell": {"a": 3.886, "c": 6.721}, "sites": [["Eu", "2d", "1/3", "2/3", 0.2817], ["O", "2d", "1/3", "2/3", 0.6293], ["S", "1a", 0, 0, 0]], "relaxed_in": "r²SCAN", "starting_structure": "a calculated one from the Materials Project"}, "values": {"log_moment_slope_with_log_volume": 0.18, "hydrostatic_bulk_modulus_GPa": 103}, "ground_state": {"method": "r²SCAN", "program": "dft", "energy_above_hull_meV_per_atom": 0, "magnetic_order": "ferromagnetic"}, "notes_on_the_results": {"notes": ["With 2% less and more volume (steps of 0.02 in ln V), and the shape and atoms relaxed, in the same magnetic order, the pressure changes by +2.16 and −1.96 GPa, which is a bulk modulus of 103 GPa. Each 1% of volume changes a by 0.31% and c by 0.38%.", "The integral of the spin density's size, which is 2.58 μB per atom, changes by −0.35% when squeezed and by +0.36% when stretched, so d ln m/d ln V is 0.18. The net moment doesn't change.", "The remaining notes are on the crystal's structure and ground state.", "Its Eu has a moment of about 6 μB, which marks it as trivalent, or nearly so. The real trivalent ion has no moment in its ground state, since its orbital moment, which is left out here, cancels its spin. r²SCAN also puts its one empty majority-spin 4f level at or just above the Fermi level, which closes any real gap or makes it far too narrow.", "r²SCAN puts europium's filled 4f states too high, which often closes a gap, and then makes its magnetic order unreliable. In that functional the crystal's electrons nearly fill whole bands, so the real one may well be a semiconductor."]}, "run_times": {"this_property": ["r²SCAN relaxation in a fixed cell, 5 runs (5 atoms, 1,352 k-points, spin-polarised): from 16 s (3 steps) to 61 s (4 steps) on 16 vCPUs (Intel Xeon), summing to 2.6 min."]}}